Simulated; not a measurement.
{"formula": "Hf7ZrO16", "space_group": "I-4m2", "property": "lattice thermal conductivity", "of": {"temperature_K": 600}, "method": {"name": "the phonons' Boltzmann equation with three-phonon, four-phonon and isotope scattering, and wave-like tunnelling between branches, on forces from r²SCAN", "program": "The DFT code, phono3py 4.13 and FourPhonon 1.3, with our own scripts for the force constants", "known_error": "In our tests near 300 K, some in PBEsol, crystals that were too anharmonic for this method or had imaginary modes came out at 0.3 to 4 times the measured value."}, "notes": ["The conductivity is the ordered model's. Scattering by disorder is left out, so the disordered alloy's may be several times lower, above all where it mixes unlike masses.", "Wavevectors q are in the reciprocal axes of the conventional cell.", "The values leave out spin–orbit coupling.", "The remaining notes are on the crystal's structure and ground state.", "The gap in r²SCAN is typically 20 to 30% too narrow, by our tests."], "caution": "Some of these results are doubtful; see the notes after them.", "structure": {"cell": {"a": 7.16, "c": 10.412}, "sites": [["Hf", "2a", 0, 0, 0], ["Hf", "4f", 0, 0.5, 0.0005], ["Hf", "8h", 0.2501, 0.7501, 0.25], ["Zr", "2b", 0, 0, 0.5], ["O", "8i", 0.2484, 0, 0.152], ["O", "8i", 0.2504, 0, 0.9021], ["O", "8i", 0.2503, 0, 0.6521], ["O", "8i", 0.2515, 0, 0.4013]], "relaxed_in": "r²SCAN", "starting_structure": "an ordered model of a disordered alloy, made by putting other elements into a structure from the Materials Project or the Crystallography Open Database and relaxing it with the learned potential PET-OMat"}, "values": {"conductivity_W_per_m_K": null}, "ground_state": {"method": "r²SCAN", "program": "dft", "energy_above_hull_meV_per_atom": 45, "magnetic_order": "none"}, "notes_on_the_results": {"notes": ["The conductivity isn't settled, since at 600 K the calculated widths of its phonons are on average 17.3% of their frequencies, counting none as over 100%, and we trust this perturbation theory only up to 8%. The fitted force constants give no imaginary phonon.", "The solution itself came to 2.07 W/(m K), as a mean over directions. That and the figures below may be far off, and count as no values. In our tests, crystals that were too anharmonic mostly came out at 0.4 to 0.9 times their measured conductivities, but CuI at 4 times. The force constants were fitted to the forces in 58 randomly displaced supercells, with Born charges found by perturbation theory with r²SCAN.", "By direction, the solution came to 2.10 W/(m K) in the plane of a and b, and 2.02 along c.", "The heat capacity is 3.44 MJ/(m³ K). In displacements as large as classical thermal motion's, the cubic forces are 17% of the harmonic ones. The strongest bonds set that figure, which says little of a loosely held atom. Over all the modes, most of which carry little heat, the phonons' widths are on average 17.3% of their frequencies. Four-phonon collisions make 22% of the scattering of those that carry the heat.", "Half of the heat is carried by phonons below 241 cm⁻¹, and nine tenths below 536, in a spectrum that reaches 731. Half is carried by free paths of over 0.50 nm, in modes that hold 11% of the heat capacity. Half is carried by phonons that are faster than 3.6 km/s, and half by those that live longer than 0.13 ps. These medians follow whichever modes still carry the heat, so more scattering can raise them.", "By frequency, in steps of 100 cm⁻¹ from zero, the shares of the heat are 33, 13, 10, 15, 13 and 12%, with 4% above 600. By branch, counted from the lowest at each wavevector, the first 6 carry 7, 12, 8, 1, 1 and 2%, and the other 66 together 69%.", "These are the 8 modes with the largest shares of the heat on this mesh of 250 wavevectors, each with its number of equivalent wavevectors, its frequency, speed and lifetime, and their joint share: branch 2 at q = (1/5, 0, 1/5), ×8, 37 cm⁻¹, 4.5 km/s, 2.2 ps, 3.9%; branch 3 at q = (0, 0, 1/5), ×2, 36 cm⁻¹, 5.6 km/s, 5.1 ps, 2.6%; branch 3 at q = (1/5, 0, 1/5), ×8, 58 cm⁻¹, 5.3 km/s, 0.89 ps, 2.3%; branch 2 at q = (1/5, 1/5, 1/5), ×8, 41 cm⁻¹, 4.4 km/s, 1.4 ps, 2.2%; branch 3 at q = (1/5, 0, 0), ×4, 57 cm⁻¹, 5.7 km/s, 0.90 ps, 1.7%; branch 2 at q = (1/5, 0, 2/5), ×8, 52 cm⁻¹, 3.9 km/s, 1.2 ps, 1.2%; branch 1 at q = (2/5, 0, 1/5), ×8, 52 cm⁻¹, 4.0 km/s, 1.0 ps, 1.1%; branch 1 at q = (2/5, 1/5, 1/5), ×16, 54 cm⁻¹, 3.7 km/s, 0.62 ps, 1.1%. The modes nearest Γ also stand for the longer waves that the mesh misses, so their shares, and those of the lowest frequencies, depend on the mesh. The four-phonon rates are sampled at random, so the lifetime and share of a mode that is scattered mostly that way can be far off.", "It would be 15% higher without four-phonon scattering, the same with one isotope of each element, and 1% lower by relaxation times, which treat every collision as resisting the flow. Tunnelling between modes gives 55% of it, or 1.1 W/(m K), which is left out of the shares of the heat above. Tunnelling isn't calculated again for any figure in grains, with one isotope or without four-phonon scattering. Our own correction for the longest sound waves, which phono3py's mesh samples poorly, gives 3% of the conductivity. In grains of 100 nm, whose walls scatter every phonon, it is 2.05 W/(m K), or 99% as much.", "At 600 K its phonons are strongly damped. Heat then also shifts their frequencies, which is left out, and can change the value by a third or more. This cell is nearly made up of copies of a smaller one, whose branches it folds together, so tunnelling's share isn't settled. In our test, on structures that a learned potential relaxed and with its forces, practically pure MgO, Si and AlN in cells of 16 to 64 atoms got 11 to 25% less conductivity than in their own cells, and up to 22% of it counted as tunnelling, against under 1%.", "A separate calculation of its harmonic spectrum, by frozen waves, found no imaginary mode at its own wavevectors."]}, "run_times": {"this_property": ["Drawing of randomly displaced supercells: 3 s on 4 vCPUs (AMD EPYC).", "r²SCAN single point, 42 runs: from 14 s (120 atoms, 2 k-points) to 65 s (120 atoms, 9 k-points) on 16 vCPUs (AMD EPYC), summing to 16 min.", "r²SCAN single point, 20 runs: from 27 s to 41 s (both of those: 72 atoms, 4 k-points) on 4 vCPUs (AMD EPYC), summing to 12 min.", "r²SCAN DFPT permittivity and Born charges with their ground state (24 atoms, 75 k-points, 75-point k-mesh for the density and further k-points of its own for the field's response): 11 s on 16 vCPUs (AMD EPYC).", "phono3py and FourPhonon, phonon Boltzmann transport with three-phonon scattering and randomly sampled four-phonon processes, after a fit of force constants to given forces (24 atoms, 250 three-phonon q-points): 4.3 min on 16 vCPUs (Intel Xeon).", "Together these used 6.4 vCPU-hours."]}}